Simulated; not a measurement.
{"formula": "Nb3Pt", "space_group": "Pm-3n", "property": "lattice thermal conductivity", "of": {"temperature_K": 300}, "method": {"name": "the phonons' Boltzmann equation with three-phonon, four-phonon and isotope scattering but none by electrons, and wave-like tunnelling between branches, on forces from r²SCAN", "program": "The DFT code, phono3py 4.13 and FourPhonon 1.3, with our own scripts for the force constants", "known_error": "In our test on six metals, against the lattice's part in published calculations that have the electrons' scattering, three came within 15% and three were about 2 to 4 times too high, and four carbides and nitrides that we checked for their high values were 4 to 9 times too high."}, "notes": ["The conductivity is a mean over directions, for the perfect lattice as it is at 0 K, whether or not that survives to this temperature.", "The force constants were fitted to the forces in 62 randomly displaced supercells, without the long-range forces of Born charges, which need a gap.", "In r²SCAN the crystal has no gap, or one of under 0.1 eV. Heat that electrons carry, which is most of a good metal's, is left out, and so is their scattering of phonons. In our test, InAs, InSb and black phosphorus, whose calculated gaps are under 0.1 eV, came within 13% of their measured conductivities. Cu, TiC and θ-TaN came within 15% of the lattice's part in published calculations that have that scattering, but W was 4 times as high. Al was about 2 to 3.5 times as high as published even without it.", "The strongest bonds set the cubic forces' share, which says little of a loosely held atom.", "The carriers' medians are weighted by the heat that each mode carries, and that of the free path needn't be the product of the other two. These medians follow whichever modes still carry the heat, so more scattering can raise them.", "Branches are counted from the lowest at each wavevector.", "The phonons' mesh has 1,331 wavevectors, and a listed mode's share of the heat is that of all its equivalent wavevectors together. The modes nearest Γ also stand for the longer waves that the mesh misses, so their shares, and those of the lowest frequencies, depend on the mesh.", "Tunnelling between branches is in the conductivity, and is left out of the shares of the heat and of the medians. Tunnelling isn't calculated again for any figure in grains, with one isotope or without four-phonon scattering.", "The grains' walls are taken to scatter every phonon.", "The heat capacity and the diffusivity too are the vibrations' alone.", "The supercells' electrons are smeared by 0.2 eV, which weakens any anomaly that comes from the Fermi surface.", "Wavevectors q are in the reciprocal axes of the conventional cell.", "The values leave out spin–orbit coupling."], "structure": {"cell": {"a": 5.171}, "sites": [["Nb", "6c", 0.25, 0, 0.5], ["Pt", "2a", 0, 0, 0]], "relaxed_in": "r²SCAN", "starting_structure": "a measured one from the Crystallography Open Database"}, "values": {"conductivity_W_per_m_K": 13, "isotopically_pure_conductivity_W_per_m_K": 13, "conductivity_in_100_nm_grains_W_per_m_K": 8.7, "lattice_thermal_diffusivity_mm2_per_s": 5.6, "isochoric_heat_capacity_MJ_per_m3_K": 2.29, "heat_carriers": {"median_free_path_nm": 30, "median_speed_km_per_s": 2.5, "median_lifetime_ps": 14, "percent_of_heat_capacity_that_carries_half_the_heat": 3.5}, "frequency_below_which_heat_is_carried_cm-1": {"50%": 90, "90%": 221}, "percent_of_heat_by_frequency_cm-1": {"0 to 25": 7, "25 to 50": 23, "50 to 75": 15, "75 to 100": 9, "100 to 125": 5, "125 to 150": 11, "150 to 175": 14, "175 to 200": 4, "200 to 225": 2, "225 to 250": 5, "over 250": 5}, "percent_of_heat_by_branch": {"1": 17, "2": 13, "3": 16, "4": 3, "5": 2, "6": 4, "7 to 24": 45}, "modes_that_carry_the_most_heat": [{"branch": 3, "at": "q = (1/11, 1/11, 0)", "equivalent_wavevectors": 12, "frequency_cm-1": 44, "speed_km_per_s": 5.0, "lifetime_ps": 51, "percent_of_heat": 4.4}, {"branch": 3, "at": "q = (1/11, 0, 0)", "equivalent_wavevectors": 6, "frequency_cm-1": 34, "speed_km_per_s": 5.8, "lifetime_ps": 56, "percent_of_heat": 3.7}, {"branch": 1, "at": "q = (1/11, 1/11, 0)", "equivalent_wavevectors": 12, "frequency_cm-1": 21, "speed_km_per_s": 2.5, "lifetime_ps": 120, "percent_of_heat": 2.5}, {"branch": 1, "at": "q = (1/11, 0, 0)", "equivalent_wavevectors": 6, "frequency_cm-1": 15, "speed_km_per_s": 2.5, "lifetime_ps": 170, "percent_of_heat": 2.2}, {"branch": 2, "at": "q = (1/11, 0, 0)", "equivalent_wavevectors": 6, "frequency_cm-1": 15, "speed_km_per_s": 2.5, "lifetime_ps": 170, "percent_of_heat": 2.2}, {"branch": 1, "at": "q = (2/11, 1/11, 0)", "equivalent_wavevectors": 24, "frequency_cm-1": 33, "speed_km_per_s": 2.3, "lifetime_ps": 74, "percent_of_heat": 2.0}, {"branch": 3, "at": "q = (1/11, 1/11, 1/11)", "equivalent_wavevectors": 8, "frequency_cm-1": 51, "speed_km_per_s": 4.6, "lifetime_ps": 41, "percent_of_heat": 1.8}, {"branch": 2, "at": "q = (2/11, 1/11, 0)", "equivalent_wavevectors": 24, "frequency_cm-1": 40, "speed_km_per_s": 3.4, "lifetime_ps": 28, "percent_of_heat": 1.7}], "heat_capacity_weighted_anharmonic_linewidth_percent_of_frequency": 0.61, "cubic_forces_at_classical_thermal_displacements_percent_of_harmonic": 12, "four_phonon_percent_of_heat_carrying_phonons_scattering": 5, "tunnelling_percent_of_conductivity": 3}, "ground_state": {"method": "r²SCAN", "program": "dft", "energy_above_hull_meV_per_atom": 0, "magnetic_order": "none"}, "notes_on_the_results": {"notes": ["The conductivity would be 5% higher without four-phonon scattering, and 3% lower in the relaxation-time approximation.", "Our own correction for the longest sound waves, which phono3py's mesh samples poorly, gives 7% of the conductivity.", "A separate calculation of its harmonic spectrum, by frozen waves, found no imaginary mode at its own wavevectors."]}, "run_times": {"this_property": ["Drawing of randomly displaced supercells: 1 s on 4 vCPUs (AMD EPYC).", "r²SCAN single point, 66 runs: from 11 s (24 atoms, 48 k-points) to 91 s (40 atoms, 60 k-points) on 16 vCPUs, summing to 34 min.", "phono3py and FourPhonon, phonon Boltzmann transport with three-phonon scattering and randomly sampled four-phonon processes, after a fit of force constants to given forces (8 atoms, 1,331 three-phonon q-points): 56 s on 16 vCPUs (Intel Xeon).", "Together these used 9.3 vCPU-hours."]}}